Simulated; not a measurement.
{"series": "H on Sb's site in different crystals, at a charge of −2, as a scatterer of heat", "what_changes": "the host, in order of its own conductivity", "about": "These values are gathered from the members' own records, and the series may have further members that aren't given here. A pair of members is compared in the methods that have both. The methods disagree on it if two put it in opposite orders, each by more than any stated margin, and it's otherwise too close to tell if one is within that margin. Signs are counted likewise. A percentage is null where the mean size is within the margin. Agreement between methods doesn't show that they're right.", "quantities": [{"quantity": "the thermal resistivity that 1e20 defects per cm³ add at 300 K, in m K/kW", "methods_and_checks": ["Each value is from VASP's force constants in that method, our T-matrix for one defect, and phono3py's Boltzmann equation, with our own sum over the three lowest branches. HSE06 and PBEsol take part of their force constants from r²SCAN, so the three aren't independent. Scattering by free carriers is left out, and for dopants that give them the measured added resistivity is typically four times r²SCAN's. For other impurities r²SCAN's is typically off by a factor of 1.6, either way. Both missed our pass mark of 1.5. Defects nearly always lower the conductivity, so the tally of signs says little here."]}, {"quantity": "the fall in the conductivity, as a mean over directions, at 300 K with 1e20 defects per cm³, in per cent", "methods_and_checks": ["Each value is from VASP's force constants in that method, our T-matrix for one defect, and phono3py's Boltzmann equation, with our own sum over the three lowest branches. HSE06 and PBEsol take part of their force constants from r²SCAN, so the three aren't independent. Scattering by free carriers is left out, and for dopants that give them the measured added resistivity is typically four times r²SCAN's. For other impurities r²SCAN's is typically off by a factor of 1.6, either way. Both missed our pass mark of 1.5. Defects nearly always lower the conductivity, so the tally of signs says little here."]}, {"quantity": "the guest's mean stiffness against being moved alone, as a change in per cent from that of the atom that it replaces", "methods_and_checks": ["Each value is from VASP's force constants in that method, our T-matrix for one defect, and phono3py's Boltzmann equation, with our own sum over the three lowest branches. HSE06 and PBEsol take part of their force constants from r²SCAN, so the three aren't independent. Scattering by free carriers is left out, and for dopants that give them the measured added resistivity is typically four times r²SCAN's. For other impurities r²SCAN's is typically off by a factor of 1.6, either way. Both missed our pass mark of 1.5."]}]}